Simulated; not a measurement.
{"formula": "C26H34N4O10", "space_group": "P-1", "property": "Bader charges", "method": {"name": "r²SCAN+rVV10, with Bader's analysis of the density", "program": "our DFT code", "known_error": "In our tests on over 100 crystals, our DFT code's and VASP's mean charges of an element differed by 0.01 e in the median, and by about 0.3 e at most, in perchlorates, where our DFT code's match a calculation with all the electrons."}, "notes": ["Sites are numbered by element in the order of the structure's list, and are given only where an element's atoms differ by 0.05 e or more.", "A Bader charge is not an oxidation state: in a salt it's usually smaller, and in an alloy it also counts how the atoms share the space.", "Our own script averages the atoms' charges, and gives any maximum of the density on a bond between two like atoms of a non-metal or metalloid to those atoms.", "The remaining notes are on the crystal's structure and ground state.", "In a crystal of molecules, the gap in r²SCAN+rVV10 was typically 35 to 45% narrower than by G₀W₀ in our tests."], "caution": "The crystal's structure or ground state is in some doubt; see the notes after the results.", "values": {"mean_charges_e": {"C": 0.26, "H": 0.34, "O": -1.27, "N": -1.36}, "charges_of_unlike_sites_e": {"C1": -0.02, "C2": -0.04, "C3": -0.05, "C4": -0.03, "C5": -0.04, "C6": -0.04, "C7": -0.05, "C8": -0.04, "C9": 1.72, "C10": 0.01, "C11": 1.07, "C12": 0.44, "C13": 0.42, "H1": 0.63, "H2": 0.11, "H3": 0.06, "H4": 0.62, "H5": 0.07, "H6": 0.06, "H7": 0.64, "H8": 0.09, "H9": 0.08, "H10": 0.07, "H11": 0.58, "H12": 0.55, "H13": 0.63, "H14": 0.63, "H15": 0.14, "H16": 0.14, "H17": 0.63}, "mean_basin_volumes_Å3": {"C": 10.2, "H": 4.0, "O": 18.1, "N": 13.6}}, "structure": {"cell": {"a": 6.709, "b": 9.042, "c": 11.317, "alpha": 76.5, "beta": 75.52, "gamma": 85.07}, "sites": [["C", "2i", 0.1023, 0.3636, 0.4799], ["C", "2i", 0.1076, 0.617, 0.5153], ["C", "2i", 0.1266, 0.7798, 0.0867], ["C", "2i", 0.1512, 0.6315, 0.1526], ["C", "2i", 0.1645, 0.8107, 0.9569], ["C", "2i", 0.208, 0.4802, 0.4952], ["C", "2i", 0.2157, 0.5148, 0.0897], ["C", "2i", 0.2277, 0.6949, 0.893], ["C", "2i", 0.2283, 0.7423, 0.527], ["C", "2i", 0.255, 0.546, 0.9588], ["C", "2i", 0.3197, 0.4246, 0.8923], ["C", "2i", 0.406, 0.1962, 0.8522], ["C", "2i", 0.4126, 0.2964, 0.7412], ["H", "2i", 0.0006, 0.9319, 0.3809], ["H", "2i", 0.0766, 0.8686, 0.1383], ["H", "2i", 0.12, 0.6071, 0.2539], ["H", "2i", 0.1995, 1.0102, 0.6663], ["H", "2i", 0.1826, 0.2584, 0.4631], ["H", "2i", 0.1429, 0.925, 0.9042], ["H", "2i", 0.1482, 0.0834, 0.2247], ["H", "2i", 0.2335, 0.3997, 0.1423], ["H", "2i", 0.2542, 0.7208, 0.792], ["H", "2i", 0.3716, 0.4649, 0.4887], ["H", "2i", 0.3245, 0.2281, 0.0397], ["H", "2i", 0.3561, 0.5372, 0.7007], ["H", "2i", 0.369, 0.1115, 0.2403], ["H", "2i", 0.4025, -0.0087, 0.4138], ["H", "2i", 0.4406, 0.0758, 0.8723], ["H", "2i", 0.4464, 0.2784, 0.6475], ["H", "2i", 0.5363, 0.1376, 0.3871], ["O", "2i", 0.0539, 0.0357, 0.694], ["O", "2i", 0.1848, 0.8767, 0.4787], ["O", "2i", 0.2779, 0.1358, 0.1821], ["O", "2i", 0.3742, 0.7038, 0.5826], ["O", "2i", 0.5148, 0.0508, 0.3529], ["N", "2i", 0.3484, 0.2776, 0.9438], ["N", "2i", 0.36, 0.4372, 0.7677]], "relaxed_in": "r²SCAN+rVV10", "starting_structure": "a measured one from the Crystallography Open Database"}, "ground_state": {"method": "r²SCAN+rVV10", "program": "our DFT code", "energy_above_hull_meV_per_atom": 130, "magnetic_order": "none"}, "notes_on_the_results": {"notes": ["The remaining notes are on the crystal's structure and ground state.", "Its volume ends 9% smaller and its cell's a ends 7% shorter than in the measured structure from which it began. The calculation leaves out thermal and zero-point expansion."]}, "run_times": {"this_property": ["Our DFT code, r²SCAN+rVV10 single point with Bader charges (74 atoms, 60 k-points): 48 s on 16 vCPUs (Intel Xeon)."]}}